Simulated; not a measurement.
{"formula": "CuBr", "space_group": "F-43m", "property": "the elastic constants, and the bulk, shear and Young's moduli", "method": {"name": "small strains, starting from the crystal as relaxed in AM05", "program": "VASP 6.6.1", "run_in": "AM05", "as_run": ["VASP strained the relaxed crystal, in AM05."], "in_general": "The cell is strained slightly along each independent direction, its atoms are relaxed, and the elastic constants are read from the stresses, in the ground state's own method and magnetic order. The moduli are Hill's means for a dense polycrystal at 0 K. They say how a perfect crystal gives at first, and nothing of when it yields or breaks. Our DFT code, VASP or ABINIT gives the forces and stresses, and our own scripts fit the constants to them. Outside our DFT code they also relax the atoms, and they correct VASP's stress for its cutoff."}, "notes": ["VASP strained the relaxed crystal, in AM05."], "values": {"bulk_modulus_in_GPa": 50, "shear_modulus_in_GPa": 14, "Young's_modulus_in_GPa": 39}, "structure": {"cell": {"a": 5.615}, "sites": [["Cu", "4a", 0, 0, 0], ["Br", "4c", 0.25, 0.25, 0.25]], "relaxed_in": "AM05", "starting_structure": "a measured one from the Crystallography Open Database"}, "notes_on_the_results": {"notes": ["Elastic constants in GPa (atoms relaxed under strains of about 1%): C₁₁ = 60.4, C₁₂ = 45.0, C₄₄ = 21.2.", "A polycrystal, by Hill's mean: bulk modulus 50.1 GPa, shear modulus 14.1 GPa, Young's modulus 38.7 GPa, Poisson's ratio 0.37."]}, "run_times": {"this_calculation": ["The learned potential PET-OMat, finite-difference Hessian to precondition DFT's relaxation, 2 runs (2 atoms): 9 s each on 4 vCPUs (AMD EPYC).", "VASP, AM05 relaxation in a fixed cell for the elastic constants, 2 runs (2 atoms, 11×11×11 k-mesh, 3 steps): 48 to 72 s each on 16 vCPUs.", "Together these used 33 vCPU-minutes."]}}